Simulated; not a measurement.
{"formula": "Y3Pt4Ge13", "space_group": "R3c", "property": "orbital make-up of the electronic states", "method": {"name": "r²SCAN, with Löwdin's projections of the states", "program": "our DFT code", "known_error": "In our tests on 61 crystals, our DFT code and VASP agreed within 0.05 eV on a centre and 1 point on a share nine times in ten, but another choice of orbitals often changes a share by 10 to 60% of itself, and typically moves a centre by 0.1 eV, or by 0.3 for an early metal's d and 0.7 for a metal's p."}, "notes": ["Our DFT code projects the states on free atoms' orbitals, made orthogonal by Löwdin's method, and our own script averages over energy, so counts and shares are approximate.", "A shell's centre is the mean energy of the middle 80% of its filled states, over all its element's atoms, and its marks are the means around their 10% and 90% points. Its count includes its share of the bonds, so a formally empty shell has one too.", "Energies are from the Fermi level, and states are counted down to −12 eV, or −17 for Y 4d, Ge 4s and Ge 4p. A shell may have gaps between its marks, so its centre is a mean and needn't be a level. Weight in a distant band can pull a mark far out, and the centre too.", "Densities of states are of both spins, and are converged to about 5%, except beside narrow peaks and in dips. Those at the Fermi level are averaged over about 0.1 eV, so beside a steep edge they take in its tail.", "The rest of the states lies in shells that aren't named, such as most elements' outer s, or in no orbital, as between the atoms. Most metals' empty p shells aren't projected on, so their neighbours' counts and shares take in part of that weight.", "The d shell of Y is wide enough to take in part of the neighbours' states, so its weight in the filled states and at the Fermi level can be too high.", "These states are calculated without spin–orbit coupling, which would split Pt 5d."], "structure": {"cell": {"a": 12.767, "c": 15.735}, "sites": [["Y", "18b", 0.0025, 0.2513, 0], ["Pt", "6a", 0, 0, 0.5001], ["Pt", "18b", 0.1624, 0.3332, 0.8353], ["Ge", "6a", 0, 0, 0.2438], ["Ge", "18b", 0.0145, 0.15, 0.615], ["Ge", "18b", 0.0356, 0.4328, 0.8562], ["Ge", "18b", 0.1624, 0.4903, 0.0869], ["Ge", "18b", 0.1772, 0.4628, 0.4647]], "relaxed_in": "r²SCAN", "starting_structure": "a calculated one from the Materials Project"}, "values": {"filled_shells": {"Y 4d": {"electrons_per_atom": 2.1, "centre_eV": -3.83, "lower_mark_eV": -9.6, "upper_mark_eV": -0.9}, "Pt 5d": {"electrons_per_atom": 8.9, "centre_eV": -4.69, "lower_mark_eV": -6.6, "upper_mark_eV": -2.8}, "Ge 4s": {"electrons_per_atom": 1.5, "centre_eV": -8.85, "lower_mark_eV": -12.0, "upper_mark_eV": -2.8}, "Ge 4p": {"electrons_per_atom": 2.7, "centre_eV": -4.07, "lower_mark_eV": -9.0, "upper_mark_eV": -1.2}}, "states_at_the_fermi_level_per_eV_per_atom": 0.27, "mean_states_per_eV_per_atom_in_ranges_from_the_fermi_level": {"−1.5 to 0 eV": 0.3, "−0.3 to 0 eV": 0.3, "0 to 0.3 eV": 0.3, "0 to 1.5 eV": 0.44}, "shares_at_the_fermi_level_percent": {"Ge 4p": 46, "Y 4d": 20, "Pt 5d": 15, "Ge 4s": 14, "the rest": 5}, "states_at_the_fermi_level_per_eV_per_atom_of_its_element": {"Y 4d": 0.36, "Pt 5d": 0.2, "Ge 4s": 0.058, "Ge 4p": 0.19}}, "ground_state": {"method": "r²SCAN", "program": "our DFT code", "energy_above_hull_meV_per_atom": 95, "magnetic_order": "none"}, "notes_on_the_results": {"notes": ["Within 1.5 eV of the Fermi level the density of states, per eV and atom and averaged over about 0.1 eV, is highest (0.60) at +1.45 eV. Within 1.5 eV of the Fermi level it is lowest (0.13) at −0.60 eV."]}, "run_times": {"this_property": ["Our DFT code, r²SCAN single point with density of states (40 atoms, 4×4×4 k-mesh, 8×8×8 k-mesh for the density of states): 7.6 min on 16 vCPUs (AMD EPYC)."]}}